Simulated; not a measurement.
{"formula": "VTe4", "space_group": "P4/mcc", "property": "orbital make-up of the electronic states", "method": {"name": "r²SCAN+rVV10, with Löwdin's projections of the states", "program": "our DFT code", "known_error": "In our tests on 61 crystals, our DFT code and VASP agreed within 0.05 eV on a centre and 1 point on a share nine times in ten, but another choice of orbitals often changes a share by 10 to 60% of itself, and typically moves a centre by 0.1 eV, or by 0.3 for an early metal's d and 0.7 for a metal's p."}, "notes": ["Our DFT code projects the states on free atoms' orbitals, made orthogonal by Löwdin's method, and our own script averages over energy, so counts and shares are approximate.", "A shell's centre is the mean energy of the middle 80% of its filled states, over all its element's atoms, and its marks are the means around their 10% and 90% points. Its count includes its share of the bonds, so a formally empty shell has one too.", "Energies are from the valence-band top, and states are counted down to −17 eV. A shell may have gaps between its marks, so its centre is a mean and needn't be a level. Weight in a distant band can pull a mark far out, and the centre too.", "The shares of the highest filled and the lowest empty state are means over any states that are degenerate with them. Those within 0.3 eV can differ, since a flatter band nearby can outweigh that state.", "The rest of the states lies in shells that aren't named, such as most elements' outer s, or in no orbital, as between the atoms. Most metals' empty p shells aren't projected on, so their neighbours' counts and shares take in part of that weight.", "These states are calculated without spin–orbit coupling, which would split Te 5p.", "The remaining notes are on the crystal's structure and ground state.", "r²SCAN+rVV10 can choose the wrong magnetic order, or give one to a crystal that really has none."], "caution": "The crystal's structure or ground state is in some doubt; see the notes after the results.", "values": {"filled_shells": {"V 3d": {"electrons_per_atom": 3.9, "centre_eV": -1.59, "lower_mark_eV": -4.3, "upper_mark_eV": -0.4}, "Te 5s": {"electrons_per_atom": 1.9, "centre_eV": -11.22, "lower_mark_eV": -13.0, "upper_mark_eV": -6.8}, "Te 5p": {"electrons_per_atom": 4.1, "centre_eV": -2.93, "lower_mark_eV": -6.1, "upper_mark_eV": -0.8}}, "shares_within_0.3_eV_of_the_valence_band_top_percent": {"Te 5p": 70, "V 3d": 24, "Te 5s": 4, "the rest": 2}, "shares_within_0.3_eV_of_the_conduction_band_bottom_percent": {"Te 5p": 64, "V 3d": 28, "Te 5s": 5, "the rest": 3}, "shares_of_the_highest_filled_state_percent": {"Te 5p": 75, "V 3d": 18, "Te 5s": 4, "the rest": 2}, "shares_of_the_lowest_empty_state_percent": {"Te 5p": 59, "V 3d": 29, "Te 5s": 8, "the rest": 3}}, "structure": {"cell": {"a": 6.391, "c": 7.184}, "sites": [["V", "2a", 0, 0, 0.25], ["Te", "8m", 0.1408, 0.3173, 0]], "relaxed_in": "r²SCAN+rVV10", "starting_structure": "a calculated one, made by putting other elements into a structure from the Materials Project or the Crystallography Open Database and relaxing it with the learned potential PET-OMat"}, "ground_state": {"method": "r²SCAN+rVV10", "program": "our DFT code", "energy_above_hull_meV_per_atom": 86, "magnetic_order": "antiferromagnetic"}, "notes_on_the_results": {"notes": ["The remaining notes are on the crystal's structure and ground state.", "Learned potentials relaxed some other structures of this formula and put them higher, and DFT didn't calculate them, so one may still be lower.", "Calculated moments can open a gap as narrow as this crystal's in one that is really a metal, as r²SCAN's do in TaSe₂, though a real gap may also be wider."]}, "run_times": {"this_property": ["Our DFT code, r²SCAN+rVV10 single point with density of states (20 atoms, 4×4×4 k-mesh, 288-point k-mesh for the density of states, spin-polarised): 1.9 min on 16 vCPUs (AMD EPYC)."]}}